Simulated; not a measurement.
{"guest": "Ru", "face": "NiSi(111)", "about": "Ru in place of Ni, from the face inwards. That bears on whether it gathers at the face of a growing film of NiSi, or is buried in it. The face was cut from the crystal with a = 5.16, b = 3.36, c = 5.60 Å, with Ni and Si outermost.", "method": "Plane-wave PAW DFT in VASP 6.6.1, with its usual datasets at 450 eV. rev-vdW-DF2 made the structures, from the proposals of the learned potential PET-MAD. RPBE, BEEF-vdW and r²SCAN+rVV10 are single points on those, with all lengths scaled to each one's own lattice. The face is an ideal one, in a small cell with no other defect, and energies are electronic unless they say otherwise. The slab is Ni36Si40, 10.7 Å thick with its lowest 26 atoms held, in a cell of 0.77 nm² by 24.3 Å. Its k-mesh is 2×3 shifted for structures and 4×5 shifted for energies, which are extrapolated from a Gaussian smearing of 0.2 eV, and have a dipole correction. The slab's runs have no spin, and each state was tested for a magnet from one start in rev-vdW-DF2. As the clean slab relaxed, an atom moved by 0.33 Å from the ideal cut. Against rev-vdW-DF2's, lengths are +1.0% in RPBE, +0.5% in BEEF-vdW, -0.8% in r²SCAN+rVV10. The guest is counted from solid Ru, and the atom that it replaces from ferromagnetic solid Ni, which needn't be in equilibrium with this compound.", "search": "One Ni atom was replaced in each of 4 of its planes. At each site, PET-MAD relaxed 32 starts up to 1.5 Å off the site, and DFT the lowest one or two that stayed within 2.4 Å of it and left the other atoms on theirs. Any structure in which whole planes of the film had slid was set aside, even if lower, since these values are for the unfaulted film. The guest may be lower between the atoms, on top of the face, or where a neighbour has filled the site, none of which is sought here, and nor is any barrier.", "known_errors": ["Our check against measurements, mostly quoted ones, had only lone atoms in pure metals, with no halogen and only two on a lattice site. It added the interstitials' zero-point energies. For the deepest H's energy against the enthalpy of solution in the bulk, in 14 cases (H), rev-vdW-DF2 was off by a mean 0.11 eV (24% of their mean size), and by 21% in the changes between them, which met our mark. The first figure is 42% in RPBE, 52% in BEEF-vdW and 23% in r²SCAN+rVV10. For the face's state against the deepest, beside the enthalpy of segregation, in 15 cases (C, S, Si and H), rev-vdW-DF2 was off by a mean 0.29 eV (23% of their mean size), and by 56% in the changes between them, which missed our mark. The first figure is 25% in RPBE, 25% in BEEF-vdW and 30% in r²SCAN+rVV10. Those on a lattice site were off by 0.70 eV (50%) and 0.75 eV (79%), against measurements that we had marked beforehand as weak.", "In random samples, the differences between a case's states and tops moved by a mean 0.01 eV (1% of their mean size) and at most 0.10 eV, in 174 cases, with two more k-points each way in rev-vdW-DF2. Lone atoms' formation energies then moved by a mean 0.01 eV (1% of their mean size) and at most 0.14 eV, in 171 cases. The Bader charges' grid wasn't tested.", "Our DFT code, a second code with its own datasets, differed on the energies between states and tops by a mean 0.02 eV (1% of their mean size) and at most 0.14 eV, in 122 cases, and in r²SCAN+rVV10 by a mean 0.02 eV (1% of their mean size) and at most 0.15 eV, in 122 cases. It didn't repeat the formation energies.", "On lattice sites, a larger slab moved those differences in rev-vdW-DF2 by a mean 0.11 eV (13% of their mean size) and at most 0.53 eV, in 18 cases, and the formation energies by a mean 0.09 eV (5% of their mean size) and at most 0.59 eV, in 20 cases.", "Between the atoms, a larger slab moved those differences in rev-vdW-DF2 by a mean 0.08 eV (4% of their mean size) and at most 0.37 eV, in 9 cases, and the formation energies by a mean 0.05 eV (4% of their mean size) and at most 0.20 eV, in 9 cases.", "With three times the starts, on the same potential, 1 of 119 states and 1 of 15 tops were new or over 0.05 eV lower."], "sites": [{"site_under_the_outermost_atoms_Å": 0.3, "the_guest_lies": "in the site", "formation_energy_eV": {"rev-vdW-DF2": 0.05, "RPBE": -0.1, "BEEF-vdW": -0.08, "r²SCAN+rVV10": -0.11, "range": "0.16 eV, of values near zero", "signs": "differ"}, "energy_over_that_at_4.0_Å_eV": {"rev-vdW-DF2": -0.07, "RPBE": -0.1, "BEEF-vdW": -0.1, "r²SCAN+rVV10": -0.15, "range": "0.08 eV, 76% of their mean size", "signs": "agree"}, "in_rev-vdW-DF2": {"move_off_the_site_Å": 0.13, "height_over_the_clean_face's_outermost_atoms_Å": -0.16, "nearest_neighbours_Å": {"Si": [2.3, 2.33, 2.35, 2.39, 2.49], "Ni": [2.7]}, "bader_charge_e": -0.93, "largest_move_of_a_film_atom_Å": 0.15, "it_and_its_neighbours_Å": "Ru 0.00 0.00 -0.16; Si 0.27 -0.26 -2.43; Si 2.32 -0.23 -0.03; Si 0.20 2.34 -0.21; Si -2.30 -0.63 -0.19; Si 0.95 -2.26 -0.59; Ni -2.13 1.62 -0.55"}}, {"site_under_the_outermost_atoms_Å": 0.5, "the_guest_lies": "in the site", "formation_energy_eV": {"rev-vdW-DF2": 0.4, "RPBE": 0.26, "BEEF-vdW": 0.28, "r²SCAN+rVV10": 0.3, "range": "0.14 eV, 45% of their mean size", "signs": "agree"}, "energy_over_that_at_4.0_Å_eV": {"rev-vdW-DF2": 0.28, "RPBE": 0.26, "BEEF-vdW": 0.26, "r²SCAN+rVV10": 0.26, "range": "0.02 eV, 8% of their mean size", "signs": "agree"}, "in_rev-vdW-DF2": {"move_off_the_site_Å": 0.16, "height_over_the_clean_face's_outermost_atoms_Å": -0.37, "nearest_neighbours_Å": {"Si": [2.31, 2.33, 2.38, 2.42, 2.46], "Ni": [2.7, 2.71]}, "bader_charge_e": -0.86, "largest_move_of_a_film_atom_Å": 0.15, "it_and_its_neighbours_Å": "Ru 0.00 0.00 -0.37; Si -1.04 2.04 -0.02; Si -0.07 -2.33 -0.31; Si 0.04 0.58 -2.68; Si 2.29 0.76 -0.20; Si -2.45 0.04 -0.61; Ni 2.17 -1.59 -0.24; Ni 0.97 2.31 -1.39"}}, {"site_under_the_outermost_atoms_Å": 1.7, "the_guest_lies": "in the site", "formation_energy_eV": {"rev-vdW-DF2": -0.09, "RPBE": -0.22, "BEEF-vdW": -0.16, "r²SCAN+rVV10": -0.21, "range": "0.13 eV, 76% of their mean size", "signs": "agree"}, "energy_over_that_at_4.0_Å_eV": {"rev-vdW-DF2": -0.21, "RPBE": -0.22, "BEEF-vdW": -0.18, "r²SCAN+rVV10": -0.26, "range": "0.08 eV, 37% of their mean size", "signs": "agree"}, "in_rev-vdW-DF2": {"move_off_the_site_Å": 0.19, "height_over_the_clean_face's_outermost_atoms_Å": -1.5, "nearest_neighbours_Å": {"Si": [2.31, 2.36, 2.37, 2.37, 2.4, 2.54], "Ni": [2.72, 2.74, 2.76]}, "bader_charge_e": -1.06, "largest_move_of_a_film_atom_Å": 0.34, "it_and_its_neighbours_Å": "Ru 0.00 0.00 -1.50; Si 1.05 1.68 -0.31; Si -1.88 0.85 -0.36; Si 0.40 -1.77 0.02; Si 1.71 0.06 -3.14; Si -1.34 1.45 -2.86; Si -1.61 -1.72 -2.43; Ni 0.94 2.27 -2.66; Ni -1.92 -1.48 -0.22; Ni 2.35 -1.45 -1.36"}}, {"site_under_the_outermost_atoms_Å": 4.0, "the_guest_lies": "in the site", "formation_energy_eV": {"rev-vdW-DF2": 0.12, "RPBE": 0.0, "BEEF-vdW": 0.02, "r²SCAN+rVV10": 0.04, "range": "0.12 eV, of values near zero", "signs": "too near zero to tell"}, "in_rev-vdW-DF2": {"move_off_the_site_Å": 0.06, "height_over_the_clean_face's_outermost_atoms_Å": -3.92, "nearest_neighbours_Å": {"Si": [2.33, 2.36, 2.37, 2.41, 2.42, 2.43], "Ni": [2.72, 2.72, 2.74, 2.8]}, "bader_charge_e": -1.03, "largest_move_of_a_film_atom_Å": 0.11, "it_and_its_neighbours_Å": "Ru 0.00 0.00 -3.92; Si -1.75 -0.15 -2.40; Si -0.86 -1.71 -5.31; Si 1.35 -1.54 -2.74; Si -0.59 1.49 -5.72; Si 1.71 -0.95 -5.35; Si 1.62 1.64 -3.15; Ni -0.96 -2.35 -2.96; Ni 1.75 1.37 -5.50; Ni -2.35 1.37 -4.21; Ni -0.09 1.55 -1.59"}}], "run_times": ["rev-vdW-DF2 single points on a crystal at several volumes in VASP, 3 runs (1 to 8 atoms): 356 to 1,259 s each on 16 vCPUs (AMD EPYC).", "RPBE single points on a crystal at several volumes in VASP, 3 runs (1 to 8 atoms): 41 to 200 s each on 16 vCPUs (AMD EPYC).", "BEEF-vdW single points on a crystal at several volumes in VASP, 3 runs (1 to 8 atoms): 380 to 592 s each on 16 vCPUs (AMD EPYC).", "r²SCAN+rVV10 single points on a crystal at several volumes in VASP, 3 runs (1 to 8 atoms): 106 to 719 s each on 16 vCPUs (AMD EPYC).", "a search with the learned potential PET-MAD, 5 runs (76 atoms): 57 to 72 s each on 16 vCPUs (AMD EPYC, Intel Xeon).", "rev-vdW-DF2 relaxation of a slab in VASP, with the learned potential PET-MAD choosing the steps, 6 runs (76 atoms): 363 to 814 s each on 16 vCPUs (AMD EPYC, Intel Xeon).", "rev-vdW-DF2 single point on a slab in VASP, with Bader's charges by critic2, 5 runs (76 atoms): 736 to 939 s each on 16 vCPUs (AMD EPYC).", "RPBE, BEEF-vdW and r²SCAN+rVV10 single points on a slab in VASP, 5 runs (76 atoms): 2,864 to 4,646 s each on 16 vCPUs (AMD EPYC, Intel Xeon).", "rev-vdW-DF2 test for spin in VASP, 5 runs (76 atoms): 1,800 to 4,757 s each on 16 vCPUs (AMD EPYC)."]}